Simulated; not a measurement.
{"what": "Modifying a surface, as before an etch: added H, on bare Au(100)", "coverage": "32 H atoms in the cell, which is 23.8 per nm², or 2 for each (1×1) cell of the unreconstructed face", "series": "The coverage changes, through 1, 4, 8, 12, 16, 24 and 32 in the cell.", "method": "Plane-wave PAW DFT in our DFT code, with a smooth cutoff centred on 570 eV, a Γ-centred 3×3 mesh, a dipole correction, and Gaussian smearing of 0.2 eV, extrapolated to zero. Slabs and gases were relaxed in r²SCAN+rVV10. RPBE and rev-vdW-DF2 are single points on the r²SCAN+rVV10 structures and lattice, and of those only rev-vdW-DF2 has dispersion. The cell keeps the untreated lattice, so a modified layer can be strained. Energies have no zero-point, thermal or spin–orbit terms, and none is a barrier. Each slab's energy had a search for lower electronic states, spin-polarised ones included. Each gas is the lowest of a few shapes, in each functional's own lowest spin, which needn't be the measured ground state.", "starting_surface": "Au₈₀, over 134.5 Å². The slab was cut from the bulk crystal, with 5 atomic layers. The lowest 2 are held at the bulk's places. It lacks any reconstruction that needs a larger cell or another number of atoms, which the real clean face can have.", "search": "Basin hopping with short anneals, on the learned potentials PET-MAD-XS and PET-MAD-S (1.6), which have no spin, tried 29,494 structures, with the added atoms on the surface, in its bonds and beneath it. From the lowest, 400 more were tried on another learned potential. In at least one round the lowest there didn't count, as part of its layer had come off or stood too high. The lowest structures on like materials and with other added elements were also tried here, first on a learned potential. The surface's own atoms could move, but none was added or lost. A structure didn't count if a molecule had come off (but for a hydride that hydrogen bonds hold), if two like added atoms had bonded, if one lay among the held atoms, or if it stood over 6 Å above the starting top. DFT calculated 20 of them and relaxed 7, with PET-MAD-S choosing the optimiser's steps. DFT ranked them without spin, apart from the few that had a search for lower states. The lowest in this cell needn't be the real surface's form, nor one that it can reach.", "known_errors": "This kind's check against measurements passed for structures, and missed for energies and levels. In r²SCAN+rVV10, 25 bond lengths of adatoms on metals, Si and Ge were off by a mean 1.3% (0.03 Å), and the commonest site was right in all 30 layers, though for I on Ni(100) the lowest structure was a rebuilt one, and not the measured overlayer. It overbound H, O, Cl and I on metals by a mean 12% of the bond to the free atom (0.41 eV in 14 cases, against a mark of 8%), and by 28% in the four with a halogen. On those 14, rev-vdW-DF2 erred by 12% and RPBE by 5%. They take the lowest calculated coverage, which can be below the measured one. In r²SCAN+rVV10, eight changes of a work function, ionisation energy or electron affinity were off by a mean 38% (0.51 eV, against a mark of 25%), and 11 of 12 measured signs were right. The largest error was 87% (2.6 eV), for O on diamond, where the search found a rebuilt layer that the real surface needn't have. Against nine measured enthalpies of reactions among main-group gases, the bare electronic energies were off by a mean 2% (0.16 eV) in r²SCAN+rVV10, 8% in RPBE, 5% in rev-vdW-DF2 and 2% in HSE06. Against four of tungsten's fluorides, which also lack spin–orbit coupling, r²SCAN+rVV10 overbound by a mean 7% (0.9 eV). Removal energies haven't been checked against measurements, and aren't etch rates. They can jump by several eV between coverages, with how well the hole heals. Of about 1,600 whose remaining atoms another calculation also reached, a fifth were over 10% lower with the rest in its lowest known form. RPBE's removal energies can be far below the others'. In one test each on Si, TiN and HfO₂, relaxing the slabs in RPBE at its own volume raised them by 1, 5 and 19% (up to 0.65 eV), which closed under a fifth of that difference. A second search, twice as hard and from another seed, ended over 0.05 eV a cell above or below the first in 3 of 78 plain overlayers, and in 33 of 76 rebuilt layers. Those 33 differed by a median 3% of the mean reaction energy (0.04 eV), and four by over 10%. On the same structures and one k-point, VASP differed from our DFT code by a mean 0.7% in both 173 reaction energies (0.01 eV) and 100 removal energies (0.03 eV). Lower structures can still have been missed. A rebuilt layer's shift of levels depends on the structure that its search ended in, which all the methods share. In 76 such layers a second search moved it by a mean 22% (0.24 eV) in r²SCAN+rVV10, and by up to 2 eV, with a change of sign. It moved 78 plain overlayers' shifts by a mean 4%, and seven of those by 0.05 to 0.5 eV.", "lowest_structure_in_r²SCAN+rVV10": "Back bonds broken in the cell: 32. Added atoms that lie beneath a neighbour: 4. Atoms other than H, N, O, S and halogens that lie over 1.2 Å from the starting places that they best match: 6 Au (up to 2.9 Å; 3 lifted by over 1.5 Å, and at most 2.6). New bonds among the surface's own atoms: 2 Au–Au.", "reaction_energies_eV (negative is downhill)": [{"reaction": "1/2 H₂(g) → H(surface)", "mean_from_the_starting_surface": {"r²SCAN+rVV10": 0.25, "RPBE": 0.4, "rev-vdW-DF2": 0.3}, "methods_on_its_sign": "they agree", "mean_from_24_to_32_in_the_cell": {"r²SCAN+rVV10": 0.48, "RPBE": 0.56, "rev-vdW-DF2": 0.5}}, {"reaction": "H(g) → H(surface)", "mean_from_the_starting_surface": {"r²SCAN+rVV10": -2.09, "RPBE": -1.89, "rev-vdW-DF2": -2.13}, "methods_on_its_sign": "they agree"}], "taking_off_an_atom": {"about": "The energy to take one atom of the surface into the gas, alone or with ligands from within 5 Å. PET-MAD-S ranked up to 12 unlike atoms that have enough within that reach, mostly with only their own and the nearest others, and DFT relaxed what the easiest of those left behind. That had no further search, so each value is an upper bound on its reaction's energy in this cell. A lone atom was taken from a modified site. Bonds and moves are net changes, since a like atom can drop into the hole. Only these products were tried.", "from_this_surface": [{"leaves_as": "AuH₂(g)", "its_unpaired_electrons_in_r²SCAN+rVV10": 1, "energy_eV": {"r²SCAN+rVV10": 2.71, "RPBE": 1.56, "rev-vdW-DF2": 2.37}, "methods_on_the_sign": "they agree", "bonds_cut": {"Au–Au": 2, "Au–H": 2}, "net_bonds_gained_by_the_rest": {"Au–Au": -2, "Au–H": 1}, "its_ligands": "It had 2 of its 2 ligands already.", "atoms_tried": 12, "largest_move_of_the_rest_Å": 2.04}, {"leaves_as": "AuH(g)", "its_unpaired_electrons_in_r²SCAN+rVV10": 0, "energy_eV": {"r²SCAN+rVV10": 2.6, "RPBE": 1.03, "rev-vdW-DF2": 2.11}, "methods_on_the_sign": "they agree", "bonds_cut": {"Au–Au": 7, "Au–H": 3}, "net_bonds_gained_by_the_rest": {"Au–H": 2}, "its_ligands": "It had 1 of its 1 ligand already.", "atoms_tried": 12, "largest_move_of_the_rest_Å": 0.57}], "from_the_starting_surface": [{"leaves_as": "Au(g)", "its_unpaired_electrons_in_r²SCAN+rVV10": 1, "energy_eV": {"r²SCAN+rVV10": 4.23, "RPBE": 2.85, "rev-vdW-DF2": 3.81}, "methods_on_the_sign": "they agree", "bonds_cut": {"Au–Au": 8}, "atoms_tried": 1, "largest_move_of_the_rest_Å": 0.12}]}, "the_modified_layer": {"about": "All in r²SCAN+rVV10, as means over each group. For the surface's own atoms, two numbers are the values before and after the modification. Bonds are judged by distance. A back bond joins two of the starting surface's atoms, other than H and terminal groups, and counts as broken once it's 25% longer or another atom has gone into it. ICOHP (more negative for a stronger covalent bond, and not a bond energy) and the bond order ICOBI come from our DFT code's own, still provisional projection, and compare only between bonds of the same elements. Bader's charges are left out where their basins are in doubt. Löwdin's depend on the projection, and show only trends.", "added_atoms": [{"atoms": "23 H, bonded to 2 Au", "height_over_those_Å": 0.78, "Bader_charge_e": -0.05, "Löwdin_charge_e": -0.24, "H–Au": {"length_Å": 1.756, "range_Å": [1.64, 1.95], "ICOHP_eV": -2.08, "ICOBI": 0.27}}, {"atoms": "3 H, bonded to 1 Au", "height_over_those_Å": 0.74, "Bader_charge_e": -0.05, "Löwdin_charge_e": -0.18, "H–Au": {"length_Å": 1.59, "ICOHP_eV": -3.36, "ICOBI": 0.52}}, {"atoms": "2 H, bonded to 2 Au, with at least one of those over 0.6 Å above it", "height_over_those_Å": -0.08, "Bader_charge_e": -0.13, "Löwdin_charge_e": -0.29, "H–Au": {"length_Å": 1.756, "range_Å": [1.73, 1.78], "ICOHP_eV": -2.04, "ICOBI": 0.26}}, {"atoms": "2 H, bonded to 3 Au", "height_over_those_Å": 0.44, "Bader_charge_e": -0.05, "Löwdin_charge_e": -0.25, "H–Au": {"length_Å": 1.886, "range_Å": [1.77, 1.97], "ICOHP_eV": -1.49, "ICOBI": 0.19}}, {"atoms": "2 H, bonded to 3 Au, with at least one of those over 0.6 Å above it", "height_over_those_Å": 0.28, "Bader_charge_e": -0.09, "Löwdin_charge_e": -0.29, "H–Au": {"length_Å": 1.848, "range_Å": [1.78, 1.9], "ICOHP_eV": -1.63, "ICOBI": 0.19}}], "lowest_and_highest_added_atom_over_the_starting_top_Å": [-1.12, 3.71], "mean_distance_to_the_nearest_like_added_atom_Å": {"H": 2.37}, "the_surface's_atoms": [{"atoms": "17 Au, bonded to 1 H of the added atoms", "rise_Å": 0.03, "Bader_charge_e": [0.03, 0.01], "change_of_Löwdin_charge_e": 0.09, "back_bonds_an_atom": {"before": 11.8, "kept": 10.4, "broken": 1.4}, "kept_back_bonds": {"to": "Au", "length_Å": [2.896, 2.927], "ICOHP_eV": [-0.65, -0.63], "ICOBI": [0.093, 0.09]}}, {"atoms": "4 Au, bonded to 2 H of the added atoms", "rise_Å": 0.14, "Bader_charge_e": [-0.04, 0.07], "change_of_Löwdin_charge_e": 0.3, "back_bonds_an_atom": {"before": 8.0, "kept": 7.2, "broken": 0.8, "new": {"Au": 0.5}}, "kept_back_bonds": {"to": "Au", "length_Å": [2.89, 2.933], "ICOHP_eV": [-0.7, -0.62], "ICOBI": [0.113, 0.095]}}, {"atoms": "4 Au, bonded to 3 H of the added atoms", "rise_Å": 0.17, "Bader_charge_e": [-0.05, 0.1], "change_of_Löwdin_charge_e": 0.39, "back_bonds_an_atom": {"before": 8.0, "kept": 7.2, "broken": 0.8}, "kept_back_bonds": {"to": "Au", "length_Å": [2.89, 2.981], "ICOHP_eV": [-0.7, -0.51], "ICOBI": [0.113, 0.082]}}, {"atoms": "4 Au, bonded to 4 H of the added atoms", "rise_Å": 1.18, "Bader_charge_e": [-0.04, 0.16], "change_of_Löwdin_charge_e": 0.54, "back_bonds_an_atom": {"before": 8.0, "kept": 3.8, "broken": 4.2}, "kept_back_bonds": {"to": "Au", "length_Å": [2.894, 3.07], "ICOHP_eV": [-0.77, -0.33], "ICOBI": [0.128, 0.06]}}, {"atoms": "3 lifted Au, bonded to 4 H of the added atoms", "rise_Å": 1.9, "Bader_charge_e": [-0.05, 0.19], "change_of_Löwdin_charge_e": 0.6, "back_bonds_an_atom": {"before": 8.0, "kept": 2.3, "broken": 5.7, "new": {"Au": 0.7}}, "kept_back_bonds": {"to": "Au", "length_Å": [2.9, 2.934], "ICOHP_eV": [-0.83, -0.38], "ICOBI": [0.142, 0.07]}}], "broken_back_bonds_in_the_cell": 32}, "levels_eV": {"work_function_before_and_after": {"r²SCAN+rVV10": [5.12, 5.01], "RPBE": [4.85, 4.78], "rev-vdW-DF2": [5.31, 5.09]}, "its_change": {"r²SCAN+rVV10": -0.11, "RPBE": -0.07, "rev-vdW-DF2": -0.22}}, "other_structures": {"others_that_r²SCAN+rVV10_relaxed_to_within_0.01_to_0.2_eV_a_cell": 2}, "structure": {"about": "Relaxed in r²SCAN+rVV10, in Cartesian Å, and without its 32 deepest atoms.", "cell": [[11.597, 0.0, 0.0], [0.0, 11.597, 0.0], [0.0, 0.0, 28.0]], "added": ["H 5.12 4.97 13.89", "H 7.22 4.79 13.86", "H 7.06 10.11 12.58", "H 1.89 3.53 12.01", "H 4.66 3.80 12.00", "H 1.34 9.48 11.98", "H 9.29 9.69 11.83", "H 7.99 0.69 11.80", "H 6.42 7.91 11.80", "H 1.63 6.12 11.78", "H 3.44 1.62 11.78", "H 4.89 10.63 11.78", "H 1.63 0.15 11.76", "H 3.26 7.78 11.73", "H 0.07 1.77 11.70", "H 7.39 4.08 11.62", "H 11.44 7.52 11.59", "H 5.95 1.56 11.43", "H 9.44 2.89 11.34", "H 8.45 7.35 11.30", "H 10.18 0.01 11.18", "H 11.57 4.42 11.15", "H 4.69 6.03 11.14", "H 9.93 5.76 11.14", "H 1.45 5.71 9.31", "H 1.47 11.58 9.23", "H 7.27 5.80 9.20", "H 7.25 11.56 9.16", "H 7.24 8.74 9.12", "H 7.27 2.95 9.11", "H 1.46 8.51 9.07", "H 1.43 2.68 9.06"], "others": ["Au 6.11 4.38 12.81", "Au 6.42 11.48 11.72", "Au 7.77 8.79 11.71", "Au 1.74 1.79 11.63", "Au 1.53 7.74 11.61", "Au 7.70 2.38 11.57", "Au 1.66 4.55 10.65", "Au 1.44 10.38 10.54", "Au 4.56 4.46 10.37", "Au 10.28 1.53 10.35", "Au 4.36 7.48 10.32", "Au 10.09 7.30 10.32", "Au 10.06 10.12 10.31", "Au 4.42 1.57 10.27", "Au 10.15 4.32 10.19", "Au 4.33 10.24 10.15", "Au 5.78 5.87 8.27", "Au 2.97 2.91 8.26", "Au 2.99 5.77 8.24", "Au 11.47 11.55 8.24", "Au 11.53 8.66 8.22", "Au 8.70 0.04 8.21", "Au 8.70 5.82 8.19", "Au 5.78 2.95 8.19", "Au 5.78 8.75 8.17", "Au 8.72 8.72 8.17", "Au 2.95 8.72 8.16", "Au 8.74 2.91 8.16", "Au 5.80 0.08 8.15", "Au 11.55 5.80 8.13", "Au 11.57 2.85 8.10", "Au 2.94 0.04 8.10", "Au 1.47 7.25 6.13", "Au 4.35 7.23 6.11", "Au 4.35 4.36 6.11", "Au 7.23 4.37 6.11", "Au 1.42 10.14 6.11", "Au 1.48 4.35 6.11", "Au 7.24 7.25 6.11", "Au 1.45 1.43 6.10", "Au 7.25 10.16 6.10", "Au 10.15 10.14 6.10", "Au 10.14 1.42 6.09", "Au 4.35 1.47 6.09", "Au 10.14 7.24 6.09", "Au 10.15 4.35 6.08", "Au 7.26 1.48 6.08", "Au 4.35 10.15 6.08"]}, "run_times": ["r²SCAN+rVV10 relaxation of the starting surface in our DFT code, with other functionals' single points (80 atoms): 1,830 s on 16 vCPUs (AMD EPYC).", "r²SCAN+rVV10 relaxations of a gas in our DFT code, with other functionals' single points, 5 runs (1 to 3 atoms): 29 to 1,098 s each on 8 vCPUs (AMD EPYC, AMD EPYC 9755).", "relaxations with the treatment undone, on the learned potential PET-MAD-S (1.6): 20 s on 32 vCPUs (Intel Xeon Platinum 8488C).", "r²SCAN+rVV10 relaxations of the surfaces that products leave behind, in our DFT code, with other functionals' single points, 3 runs (79 to 109 atoms): 999 to 6,440 s each on 32 vCPUs (AMD EPYC, AMD EPYC 9755, Intel Xeon).", "basin hopping on the learned potentials PET-MAD-XS and PET-MAD-S (1.6), 2 runs (112 atoms): 2,353 to 2,497 s each on 16 vCPUs (AMD EPYC).", "random changes to structures, with no calculation, 2 runs: 6 to 7 s each on 4 vCPUs (AMD EPYC).", "relaxations with a learned potential, and not DFT, 4 runs (112 atoms): 2 to 41 s each on one shared H100.", "r²SCAN+rVV10 relaxations of a coverage's candidates in our DFT code, with other functionals' single points (112 atoms): 8,992 s on 32 vCPUs (Intel Xeon Platinum 8488C)."]}